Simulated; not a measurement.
{"material": "amorphous SiO₂/largely crystalline HfO₂ with an oxide layer of 75% Pm and 25% W", "family": "dipole layers between amorphous silica and largely crystalline hafnia", "design": {"dopant": "W", "codopant": "Pm", "share": 75}, "added_cations_1e14_per_cm2": {"Pm": 5.44, "W": 1.81}, "method": "Learned potentials made this structure. NEP89 quenched the two films, and PET-MAD relaxed them, and then, with every mass set to 25 u, melted the middle of the stack at 5000 K, held it at 3200 K for 4.5 ps, cooled it to 1400 K in 9 ps and then to 100 K, and relaxed it. r²SCAN in our DFT code at 500 eV (PAW, Γ point, dipole correction) then relaxed it for up to 12 steps, towards 0.12 eV/Å. Atoms tagged 0 stayed where the potentials put them, and those tagged 2 moved as one body. The undoped stacks' and crystalline oxides' values were calculated beforehand in our DFT code, with the same PAW files. A threshold shift is the vacuum step of a blank, which is the same stack with a layer of HfO₂, less this stack's. The learned potential is poor for open 4f shells, so it melted La in place of Pm, and only the DFT relaxation tells the two apart. There Pm is trivalent, with its 4f electrons held in the core, so their levels are left out of the gap.", "check_against_measurements": "This method missed its check: for six elements, differences between mean shifts were 0.32 V off, where 0.25 was allowed and predicting no change gives 0.44. That supports a large change's direction, and not its size. The other quantities are unchecked. No measured shift was compared for Pm. No measured shift was compared for W.", "limits": "There is no silicon channel, gate metal or fixed charge, and the layer was put at the interface by hand. The potentials have no explicit long-range electrostatics. PET-MAD's energies favour large dipoles more than r²SCAN's do, so it probably exaggerates differences between layers. The slab's free faces can set its gap. The melt's height is fixed by an assumed volume for each oxide, which the added thickness mostly repeats.", "note": "This is one small glass. Its step scatters from glass to glass by 0.6 to 1.2 V, depending on the layer, so only the mean of many is a prediction. A state's shares are as our DFT code divides it among the atoms, and another division would give other shares.", "caution": "Some of these results are doubtful; see the notes after them.", "zero_of_the_shifts": "The blank only adds HfO₂ to HfO₂, which should shift nothing, yet its vacuum step lies 0.26 ± 0.05 V from that of the stack with no layer, for an unknown cause. So the zero of these shifts is unsure by about that much, and those from the blank were mostly more negative than the measured ones.", "threshold_shift_of_all_cells_V": {"mean": -0.418, "standard_error": 0.075, "cells": 128, "mean_from_the_stack_with_no_layer": -0.153}, "r2SCAN": {"vacuum_step_hafnia_less_silica_eV": -2.063, "slab_gap_eV": 3.287, "highest_filled_state_shares": {"O": 0.95, "Si": 0.02, "Hf": 0.02, "Pm": 0.02, "W": 0.0}, "lowest_empty_state_shares": {"O": 0.4, "Si": 0.01, "Hf": 0.07, "Pm": 0.02, "W": 0.5}, "threshold_shift_V": 0.157, "largest_force_left_eV_per_angstrom": 0.076, "dopants": {"Pm": {"effective_coordination_number": 4.92, "oxygen_bond_angstrom": 2.323, "share_of_its_oxygens_on_Si": 0.4, "share_of_its_oxygens_on_Hf": 0.57}, "W": {"effective_coordination_number": 4.22, "oxygen_bond_angstrom": 1.827, "share_of_its_oxygens_on_Si": 0.22, "share_of_its_oxygens_on_Hf": 0.22}}, "Si_O_Si_bridges": 41, "oxygens_on_one_Si": 14, "O_O_bonds": 0}, "structure_from_the_learned_potentials": {"cell_angstrom": [10.5, 10.5, 30.0], "elements": "O O O O O Si O Si O O O O Si O Si O Si O Si O O O O Si O Si Si Si O Si O O O Si O Si Si O Si Si O O Si O O Si O Si O O O O O O O Si Si O O O O Si O O O O O O Si O O Si O Hf O O O O Hf Hf O O Hf O O Hf O O Hf O Hf O O O O O Hf O Hf O O O O O O O Hf O O O Hf Hf Hf O O Hf O Hf Hf O O O Hf Hf Hf O O O O O O Hf Hf Hf O O Hf O O O O O O Hf O O O O O O O O O Pm W Pm Pm Pm O O O O O O Pm Pm W", "tags": "00010111010101100110000000010110111000000010110111001100010111111011110112222121121122112121222212112222122121122112121222111122211211121111121211111111111111111111111", "positions_angstrom": [[1.98, 3.914, 8.082], [7.871, 2.614, 8.2], [5.545, 5.747, 6.704], [5.45, 8.271, 10.628], [4.013, 0.08, 6.124], [0.486, 3.472, 13.356], [3.866, 6.191, 10.112], [0.867, 5.726, 11.663], [9.98, 6.447, 5.322], [0.89, 4.046, 14.83], [4.756, 4.007, 8.472], [5.887, 0.833, 11.388], [0.583, 4.335, 8.812], [7.342, 9.727, 9.767], [3.912, 7.693, 10.79], [0.914, 9.46, 9.062], [7.845, 2.907, 6.585], [10.382, 4.753, 12.565], [2.383, 10.068, 9.584], [8.814, 4.104, 6.064], [8.344, 1.584, 5.75], [6.611, 7.559, 8.381], [1.002, 4.284, 5.669], [5.262, 9.753, 6.74], [1.362, 9.98, 6.548], [8.335, 0.04, 6.272], [10.143, 5.045, 6.163], [9.998, 1.205, 14.753], [5.351, 8.254, 6.117], [7.445, 4.954, 11.265], [10.006, 2.197, 13.472], [2.798, 0.661, 8.376], [0.534, 7.254, 11.767], [7.361, 0.374, 11.029], [5.984, 3.876, 15.123], [9.176, 7.733, 5.961], [5.084, 4.227, 6.902], [10.095, 8.07, 7.258], [2.203, 3.553, 6.494], [0.196, 9.522, 7.613], [6.27, 3.27, 6.334], [4.989, 9.603, 8.327], [4.544, 3.23, 14.844], [9.394, 0.018, 7.527], [8.468, 1.421, 10.449], [4.609, 4.741, 9.925], [2.123, 1.965, 6.189], [3.03, 4.012, 12.286], [8.098, 10.07, 12.235], [6.102, 4.993, 10.387], [6.756, 10.362, 6.611], [8.835, 9.25, 5.343], [3.636, 8.074, 12.337], [3.45, 3.149, 16.105], [10.26, 2.956, 8.985], [2.582, 0.539, 6.776], [6.294, 7.138, 6.834], [3.074, 8.593, 9.731], [7.734, 7.048, 6.153], [3.806, 3.706, 10.912], [8.464, 4.015, 10.426], [6.869, 4.902, 14.142], [7.07, 4.223, 12.661], [2.35, 5.476, 12.302], [2.517, 0.283, 10.995], [10.331, 5.324, 7.765], [3.992, 4.028, 13.568], [0.86, 5.136, 10.159], [8.748, 2.723, 9.544], [7.712, 8.587, 15.884], [3.7, 4.014, 6.086], [6.079, 8.82, 9.267], [10.391, 10.409, 19.461], [1.881, 7.252, 23.15], [5.379, 0.569, 24.678], [0.131, 0.882, 22.851], [5.378, 3.376, 24.615], [5.589, 2.216, 20.945], [8.882, 2.002, 23.145], [5.173, 6.334, 18.523], [8.558, 0.422, 14.841], [1.879, 0.569, 24.673], [1.74, 0.865, 19.118], [3.728, 1.555, 18.855], [5.382, 8.629, 24.624], [5.382, 7.253, 23.154], [5.151, 9.892, 20.396], [5.102, 6.6, 16.664], [3.632, 9.918, 24.249], [1.876, 7.433, 21.002], [0.133, 9.92, 24.247], [7.197, 2.327, 18.82], [3.63, 0.883, 22.857], [8.881, 5.816, 24.675], [5.376, 5.815, 24.677], [7.135, 8.661, 22.672], [3.907, 0.996, 16.433], [0.131, 6.135, 22.855], [6.919, 8.678, 20.554], [5.31, 7.421, 21.055], [1.879, 5.816, 24.671], [3.63, 6.136, 22.855], [1.877, 3.376, 24.61], [7.13, 6.137, 22.862], [3.551, 7.526, 18.926], [3.624, 3.406, 22.66], [0.128, 4.665, 24.24], [0.16, 7.399, 19.021], [0.13, 8.656, 22.669], [8.953, 4.718, 20.085], [7.252, 3.456, 20.459], [3.627, 4.666, 24.241], [5.38, 2.001, 23.148], [1.078, 5.095, 17.397], [6.996, 7.359, 19.029], [7.132, 9.919, 24.253], [2.184, 9.592, 17.895], [1.88, 2.001, 23.142], [8.824, 6.459, 19.084], [1.884, 8.627, 24.619], [8.879, 3.377, 24.614], [0.126, 3.407, 22.657], [1.891, 6.157, 18.892], [1.253, 3.254, 16.641], [0.306, 8.771, 20.539], [1.896, 1.28, 16.976], [7.129, 3.41, 22.662], [7.131, 0.887, 22.864], [8.882, 8.628, 24.627], [8.888, 8.063, 13.616], [5.964, 4.791, 19.74], [7.129, 4.666, 24.246], [5.742, 0.926, 19.209], [3.607, 8.62, 20.601], [1.47, 4.835, 20.279], [8.886, 0.57, 24.674], [0.085, 3.375, 20.499], [4.631, 1.616, 14.59], [0.424, 2.53, 18.65], [7.454, 10.214, 19.424], [8.929, 2.272, 21.033], [3.639, 8.659, 22.668], [1.56, 7.862, 15.694], [8.882, 7.255, 23.155], [8.872, 7.864, 20.91], [6.041, 6.266, 13.931], [3.265, 9.916, 15.387], [8.821, 6.024, 17.283], [10.043, 2.121, 16.112], [3.568, 5.048, 18.579], [10.228, 9.609, 16.792], [2.098, 9.953, 20.577], [8.324, 5.049, 14.769], [8.889, 0.828, 17.918], [1.424, 9.553, 16.22], [4.411, 7.462, 14.688], [3.71, 3.598, 20.288], [4.11, 0.086, 12.583], [0.778, 0.192, 14.706], [8.08, 6.417, 11.314], [1.735, 2.139, 20.9], [1.835, 2.94, 12.573], [5.991, 9.294, 13.898], [5.597, 0.489, 17.275], [9.848, 6.406, 15.386], [9.185, 8.248, 11.099], [7.756, 9.284, 14.302]]}, "structure_after_r2SCAN": {"cell_angstrom": [10.5, 10.5, 30.0], "elements": "O O O O O Si O Si O O O O Si O Si O Si O Si O O O O Si O Si Si Si O Si O O O Si O Si Si O Si Si O O Si O O Si O Si O O O O O O O Si Si O O O O Si O O O O O O Si O O Si O Hf O O O O Hf Hf O O Hf O O Hf O O Hf O Hf O O O O O Hf O Hf O O O O O O O Hf O O O Hf Hf Hf O O Hf O Hf Hf O O O Hf Hf Hf O O O O O O Hf Hf Hf O O Hf O O O O O O Hf O O O O O O O O O Pm W Pm Pm Pm O O O O O O Pm Pm W", "tags": "00010111010101100110000000010110111000000010110111001100010111111011110112222121121122112121222212112222122121122112121222111122211211121111121211111111111111111111111", "positions_angstrom": [[1.98, 3.914, 8.082], [7.871, 2.614, 8.2], [5.545, 5.747, 6.704], [5.433, 8.308, 10.615], [4.013, 0.08, 6.124], [0.6, 3.318, 13.259], [3.872, 6.187, 10.064], [0.894, 5.676, 11.655], [9.98, 6.447, 5.322], [1.017, 3.905, 14.726], [4.756, 4.007, 8.472], [5.919, 0.742, 11.351], [0.583, 4.335, 8.812], [7.419, 9.655, 9.773], [3.916, 7.677, 10.743], [0.914, 9.46, 9.062], [7.845, 2.907, 6.585], [10.453, 4.63, 12.539], [2.396, 10.059, 9.577], [8.814, 4.104, 6.064], [8.344, 1.584, 5.75], [6.611, 7.559, 8.381], [1.002, 4.284, 5.669], [5.262, 9.753, 6.74], [1.362, 9.98, 6.548], [8.335, 0.04, 6.272], [10.143, 5.045, 6.163], [10.116, 1.023, 14.603], [5.351, 8.254, 6.117], [7.473, 4.966, 11.194], [10.124, 2.046, 13.344], [2.798, 0.661, 8.376], [0.473, 7.152, 11.992], [7.405, 0.326, 11.015], [6.095, 3.762, 14.991], [9.176, 7.733, 5.961], [5.084, 4.227, 6.902], [10.095, 8.07, 7.258], [2.203, 3.553, 6.494], [0.196, 9.522, 7.613], [6.27, 3.27, 6.334], [4.989, 9.603, 8.327], [4.656, 3.134, 14.708], [9.394, 0.018, 7.527], [8.468, 1.425, 10.453], [4.675, 4.773, 9.895], [2.123, 1.965, 6.189], [3.114, 3.992, 12.244], [8.146, 10.013, 12.222], [6.169, 5.126, 10.276], [6.756, 10.362, 6.611], [8.835, 9.25, 5.343], [3.649, 8.006, 12.306], [3.618, 2.947, 15.991], [10.26, 2.956, 8.985], [2.582, 0.539, 6.776], [6.294, 7.138, 6.834], [3.048, 8.556, 9.697], [7.734, 7.048, 6.153], [3.965, 3.721, 10.922], [8.5, 4.052, 10.354], [6.923, 4.825, 13.996], [7.065, 4.125, 12.517], [2.388, 5.435, 12.249], [2.581, 0.231, 11.0], [10.331, 5.324, 7.765], [4.0, 4.057, 13.576], [0.856, 5.189, 10.132], [8.753, 2.716, 9.534], [7.626, 8.61, 15.898], [3.7, 4.014, 6.086], [6.104, 8.826, 9.258], [10.776, 10.095, 19.245], [2.307, 6.908, 22.819], [5.805, 0.225, 24.347], [0.557, 0.538, 22.52], [5.804, 3.032, 24.285], [5.993, 1.856, 20.612], [9.308, 1.658, 22.814], [5.534, 5.995, 18.208], [8.653, 0.317, 14.777], [2.305, 0.225, 24.342], [2.114, 0.543, 18.853], [4.071, 1.285, 18.545], [5.808, 8.285, 24.293], [5.808, 6.909, 22.823], [5.58, 9.558, 20.043], [5.268, 6.337, 16.389], [4.058, 9.574, 23.918], [2.319, 7.094, 20.708], [0.559, 9.576, 23.916], [7.574, 1.987, 18.479], [4.056, 0.54, 22.527], [9.307, 5.473, 24.344], [5.802, 5.472, 24.346], [7.561, 8.317, 22.342], [4.115, 0.767, 16.151], [0.557, 5.792, 22.525], [7.358, 8.31, 20.171], [5.748, 7.091, 20.724], [2.305, 5.472, 24.34], [4.056, 5.792, 22.524], [2.303, 3.032, 24.279], [7.556, 5.793, 22.531], [3.951, 7.213, 18.644], [4.05, 3.062, 22.329], [0.554, 4.321, 23.909], [0.639, 7.089, 18.759], [0.556, 8.312, 22.338], [9.374, 4.377, 19.611], [7.642, 3.125, 20.117], [4.053, 4.322, 23.911], [5.806, 1.658, 22.818], [1.373, 4.685, 17.464], [7.426, 6.954, 18.682], [7.558, 9.575, 23.923], [2.52, 9.302, 17.533], [2.306, 1.657, 22.811], [9.314, 6.167, 18.616], [2.31, 8.283, 24.288], [9.305, 3.034, 24.283], [0.552, 3.063, 22.326], [2.333, 5.81, 18.8], [1.479, 3.004, 16.48], [0.722, 8.443, 20.235], [2.12, 0.992, 16.706], [7.555, 3.066, 22.332], [7.557, 0.543, 22.533], [9.308, 8.284, 24.296], [8.9, 7.993, 13.636], [6.327, 4.416, 19.458], [7.555, 4.323, 23.916], [6.129, 0.577, 18.821], [4.051, 8.311, 20.289], [1.995, 4.47, 20.204], [9.312, 0.226, 24.344], [0.495, 3.119, 20.204], [4.725, 1.539, 14.322], [0.732, 2.157, 18.426], [7.825, 9.854, 19.008], [9.35, 1.96, 20.706], [4.065, 8.316, 22.337], [1.72, 7.656, 15.32], [9.308, 6.911, 22.824], [9.291, 7.526, 20.56], [6.106, 6.183, 13.723], [3.43, 9.75, 15.011], [9.47, 6.062, 16.793], [10.254, 1.9, 15.971], [3.969, 4.704, 18.385], [10.468, 9.392, 16.61], [2.524, 9.609, 20.246], [8.38, 4.981, 14.589], [9.352, 0.62, 17.808], [1.612, 9.33, 15.923], [4.521, 7.371, 14.509], [4.123, 3.178, 19.989], [4.204, -0.079, 12.514], [0.864, -0.023, 14.466], [8.146, 6.406, 11.349], [2.157, 1.803, 20.592], [1.949, 2.871, 12.452], [5.998, 9.176, 13.812], [5.8, 0.167, 16.919], [10.111, 6.19, 14.702], [9.201, 8.227, 11.222], [7.75, 9.218, 14.306]]}, "notes_on_the_results": {"known_limit": "Where our DFT code holds a lanthanide's 4f shell in the core, it uses pslibrary's PAW files with an added f projector. That projector was set by agreement with VASP, so a repeat in VASP isn't wholly independent. "}, "run_times": ["melt and quench of 2 cells with the learned potential PET-MAD, 64 runs (167 atoms): 3,200 to 5,192 s each on 4 vCPUs (AMD EPYC, Intel Xeon).", "r²SCAN relaxation in our DFT code, 128 runs (167 atoms): 168 to 844 s each on 16 vCPUs (AMD EPYC, Intel Xeon).", "HSE06 single point in our DFT code, 4 runs (167 atoms): 476 to 1,114 s each on 16 vCPUs (AMD EPYC, Intel Xeon)."]}